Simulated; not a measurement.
{"material": "PbTiO₃/KSbO₃ on SrTiO₃(001)", "family": "junctions of perovskite oxides", "design": {"substrate": "SrTiO3", "face": "001", "first": "PbTiO3", "second": "KSbO3"}, "method": "PAW at 520 eV. Each layer is relaxed in r²SCAN as a strained bulk crystal. Its band edges are those of a dielectric-dependent hybrid, which is PBE0 with its share of exact exchange set once to the inverse of the layer's electronic permittivity in r²SCAN. r²SCAN adds the shifts from a finer k-mesh and from spin–orbit coupling. The potentials at the atoms of an r²SCAN superlattice line up the two layers, whose middles are held while the interfaces relax, and the barriers are the mean of its two interfaces'.", "check_against_measurements": {"summary": "The barrier for holes was compared with five measured junctions (Schafranek et al., 2011; Treske et al., 2015; Baniecki et al., 2017; Kim et al., 2019; Hoffmann et al., 2026), which are too few for a verdict. Two of the five are photoemission values that their authors think 0.3 and 0.4 eV too small, and two more junctions were left out since laboratories disagree. Its mean error was 0.58 eV in a value, more than the measured values' mean size of 0.34 eV, and 0.43 eV in a change between two junctions, which beats predicting no change (0.73 eV) only through one of the five. Two barriers calculated as 1.1 eV were measured as 0.16 and 0.30 eV, and one calculated as −0.54 eV as 0.15 eV. HSE06, which hadn't been chosen beforehand, did better on the same five, with 0.37 eV in a value and 0.16 eV in a change. The barrier for electrons did worse than predicting no change, with a mean error of 1.2 eV on six junctions, whose values were derived from valence offsets and gaps, or from tunnelling fits that their authors call underestimates (Kim et al., 2017 and 2019; Cho et al., 2021). Alloys and the gaps are unchecked.", "properties": {"barrier for holes": {"bar": "missed, with too few cases, an error in a change of 0.43 eV, against a bar of 0.35 and 0.73 for predicting no change, and an error in a value of 0.58 eV, against a bar of 0.17", "least_change_taken_as_resolved": "0.75 eV"}}, "failed": {"barrier for electrons": "an error in a change of 0.83 eV, against a bar of 0.13 and 0.27 for predicting no change"}}, "no_result": "The superlattice has next to no gap in r²SCAN, so electrons cross between its layers, and its potential doesn't give the offsets.", "run_times": ["r²SCAN relaxation of a strained layer in the DFT code, 4 runs (20 atoms): 24 to 89 s each on 16 vCPUs (AMD EPYC).", "r²SCAN bands and permittivity of a strained layer in the DFT code, 2 runs (20 atoms): 67 to 157 s each on 16 vCPUs (AMD EPYC, Intel Xeon).", "r²SCAN relaxation of the superlattice (120 atoms): 194 s on 16 vCPUs (AMD EPYC)."]}